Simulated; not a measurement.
{"series": "Guests making the same hops into vacancies of amorphous Pd₈₀Si₂₀, in which only the guest changes", "guest": "Ag", "host": "amorphous Pd₈₀Si₂₀", "what": "One Ag atom on a site of Pd, hopping into a vacancy of that site's element beside it. A real glass needn't diffuse by vacancies, which can close up, above all when it's warm.", "method": "Plane-wave PAW DFT in our DFT code, in neutral cells at the host's own lattice, with a Gaussian smearing of 0.1 eV and no vibrational terms. r²SCAN relaxed the atoms to about 0.025 eV/Å, and ran climbing-image elastic bands to 0.06, at the one k-point (¼, ¼, ¼) and without the program's default test that a top has only one unstable direction. Its energies are single points with a search for lower electronic states, on a shifted 2×2×2 mesh, with a smooth cutoff centred on 510 eV, and are extrapolated to no smearing. PBEsol and RPBE have the same structures, scaled to the host's volume in that functional, with no relaxation or search of their own, so a very low barrier can come out negative. They start from r²SCAN's state, or for a foreign guest from V to Ni afresh, with a moment on it.", "search": "The learned potential PET-MAD-S 1.6 tried 24 random vacancies, each with up to three of its nearest like atoms. 17 stayed open at both ends of a hop with a barrier, and each took its easiest such hop. r²SCAN ran 12 of them for the host's own atom, and these are among those that it confirmed. So they aren't a fair sample of all its sites, and probably favour that atom over a guest. A guest starts from that atom's band. The potential also relaxed three bowed paths for it, and r²SCAN ran the lowest that went another way, if that was about as low. Other neighbours' hops, and the vacancy's way back round the guest, weren't tried.", "definitions": "The substitution energy is that of exchanging a host atom for the guest, with both elements as reservoirs. It and the binding count from any lower state to which the host relaxed once its atom was put back (host_settled_by_eV). A vacancy's formation energy is against its own element too. The binding is positive where the guest makes the vacancy cheaper to form. The barrier is the path's top over its start. The activation over the host's own atom is the guest's barrier, less that atom's on the same hop and less the binding. An element's reference is its crystal, relaxed in each functional: face-centred cubic Ag; face-centred cubic Pd (μB an atom: 0.4 in r²SCAN, 0.2 in PBEsol, 0.4 in RPBE, though the real metal is no magnet). A rate is (kT/h) exp(−barrier/kT), with that prefactor assumed, for a guest that is already at the start. It ignores the hop back, and so is no rate of diffusion. Neighbours lie within 0.45 Å of the sum of the two covalent radii. Charges and volumes are Bader's, and are null where the program warned of unstable basins at or beside the guest, and for Be, whose charges proved erratic. Moments are Hirshfeld's, and in a host that is otherwise no magnet a small one on the cell alone may be an artefact. atoms_near lists those within 3.6 Å of the guest, by their x, y and z from it in Å. band is at the one k-point, and gives each image's distance of the guest from its start in Å, and its energy in eV. Of the other bands, an unfinished one was usually stopped as too high, so its top is no saddle, and one to no well ends under 0.05 eV below its top. band's_warnings are the program's own codes. estimated_change_at_a_relaxed_volume_eV comes from the pressures and the bulk modulus, and isn't included in any value.", "lab_check": "This missed its check. In 16 cases in Pd–Cu–Si and Fe–Ni–B glasses, changes between guests in the main method's mean activation over the host's own atom were set against those in measured activation energies of diffusion (as tabulated by Faupel et al., Rev. Mod. Phys., 2003). They were off by a mean of 0.92 eV, or 105% of their measured size, and 20 of the 45 over 0.3 eV had the right sign. No barrier, binding, substitution energy or vacancy's energy was checked by itself.", "known_errors": "Sites differ, and one guest's barriers in one host scatter by a median 60% of their mean. A missed path leaves a barrier too high. Twice as many bowed paths from another seed moved 48 barriers by a mean of 0.000 eV (0.0% of their mean size). Going from the one k-point to the mesh moved 1309 barriers of voids and vacancies by a mean of 0.05 eV (5% of their mean size), and a 3×3×3 mesh then moved 16 voids' barriers by a mean of 0.02 eV (1% of their mean size). VASP's r²SCAN, on the same structures, differed from 23 barriers by a mean of 0.005 eV (0.5% of their mean size). The test of a top's order left 13 voids' barriers unchanged, 12 of them in metallic glasses. Three more, in trial cells of nitrides, gave no comparison, as the repeat found a lower start. No larger cell was tried.", "the_host": {"cells": "3 periodic cells with no surface, chosen from four or five for a low energy and no strong Bragg peak, though so small a cell can be partly ordered or demixed. Learned potentials quenched them from the melt (NEP89, under 1 GPa, at about 2 and 8 K/ps). The learned PET-MAD-S 1.6 annealed each briefly and kept whichever of 490 or more local disturbances, swaps of unlike atoms among them, lowered it, and r²SCAN relaxed it to about zero stress. Such a glass can still settle further, and a deposited film can be more porous, less pure or crystalline.", "atoms_in_a_cell": {"Pd": 80, "Si": 20}, "in_r²SCAN_without_spin": {"density_g_cm3": 10.2, "one_cell's_rough_bulk_modulus_GPa": 170, "states_at_the_Fermi_level_per_eV_and_atom": 0.42, "mean_Bader_charges_e": {"Pd": -0.27, "Si": 1.08}}}, "over_the_hops": {"on_Pd_sites": {"substitution_energy_eV": {"count": 4, "mean": {"r²SCAN": 0.58, "PBEsol": 0.55, "RPBE": 0.58}, "r²SCAN's_range": [0.24, 1.0], "r²SCAN's_standard_error": 0.18, "methods'_agreement_beyond_0.05_eV": {"on_each_member's_sign": {"agree": 4, "disagree": 0}, "on_each_pair's_order": {"agree": 6, "disagree": 0}}}, "binding_to_the_vacancy_eV": {"count": 2, "mean": {"r²SCAN": 0.11, "PBEsol": 0.11, "RPBE": 0.1}, "r²SCAN's_range": [0.06, 0.16], "r²SCAN's_standard_error": 0.05, "methods'_agreement_beyond_0.05_eV": {"on_each_member's_sign": {"agree": 2, "disagree": 0}, "on_each_pair's_order": {"agree": 1, "disagree": 0}}}, "barrier_eV": {"count": 2, "mean": {"r²SCAN": 0.23, "PBEsol": 0.27, "RPBE": 0.21}, "r²SCAN's_range": [0.23, 0.24], "r²SCAN's_standard_error": 0.0, "methods'_agreement_beyond_0.05_eV": {"on_each_member's_sign": {"agree": 2, "disagree": 0}, "on_each_pair's_order": {"agree": 0, "disagree": 0, "too_close_to_tell": 1}}}, "activation_over_the_host's_own_atom_eV": {"count": 2, "mean": {"r²SCAN": -0.2, "PBEsol": -0.08, "RPBE": -0.21}, "r²SCAN's_range": [-0.24, -0.15], "r²SCAN's_standard_error": 0.05, "methods'_agreement_beyond_0.05_eV": {"on_each_member's_sign": {"agree": 1, "disagree": 0, "too_close_to_tell": 1}, "on_each_pair's_order": {"agree": 0, "disagree": 1}}}}}, "hops": [{"hop": 1, "cell": 1, "between_sites_of": "Pd", "no_barrier": "The guest hardly rests at its start, as its path rises by under 0.05 eV, on the band or in the single points.", "no_binding": "The pair falls from its start with hardly any barrier, so that is no resting place.", "substitution_energy_eV": {"r²SCAN": 0.24, "PBEsol": 0.24, "RPBE": 0.25}, "barrier_of_the_host's_own_atom_eV": {"r²SCAN": 0.18, "PBEsol": 0.19, "RPBE": 0.17}, "vacancy's_formation_energy_with_no_guest_eV": {"PBEsol": 1.27, "RPBE": 0.98}, "in_r²SCAN": {"with_no_vacancy": {"distance_from_the_site_Å": 0.1, "neighbours": {"Pd": {"count": 11, "shortest_Å": 2.72, "mean_Å": 2.89}, "Si": {"count": 1, "shortest_Å": 2.66, "mean_Å": 2.66}}, "charge_e": 0.12, "volume_Å³": 16.1, "moment_μB": 0.0}, "at_the_start": {"neighbours": {"Pd": {"count": 9, "shortest_Å": 2.69, "mean_Å": 2.91}, "Si": {"count": 1, "shortest_Å": 2.6, "mean_Å": 2.6}}, "charge_e": 0.12, "volume_Å³": 17.1, "moment_μB": 0.0, "atoms_near": "Si 2.47 -0.84 -0.03; Pd 0.74 -1.97 1.67; Pd 0.36 2.00 -1.77; Pd -1.42 2.17 0.76; Pd -0.54 -2.62 -0.75; Pd -0.77 0.21 2.74; Pd -0.55 -0.60 -2.75; Pd 2.24 0.01 -2.21; Pd -2.09 -1.96 1.46; Pd 2.41 0.25 2.16; Si -2.04 2.00 -1.57; Pd 2.72 1.85 -0.17; Pd 0.97 2.79 1.77"}}}, {"hop": 2, "cell": 1, "between_sites_of": "Pd", "barrier_eV": {"r²SCAN": 0.24, "PBEsol": 0.24, "RPBE": 0.22}, "end_over_start_eV": {"r²SCAN": 0.11, "PBEsol": 0.16, "RPBE": 0.07}, "substitution_energy_eV": {"r²SCAN": 0.35, "PBEsol": 0.35, "RPBE": 0.36}, "binding_to_the_vacancy_eV": {"r²SCAN": 0.16, "PBEsol": 0.16, "RPBE": 0.15}, "activation_over_the_host's_own_atom_eV": {"r²SCAN": -0.24, "PBEsol": -0.03, "RPBE": -0.25}, "barrier_of_the_host's_own_atom_eV": {"r²SCAN": 0.32, "PBEsol": 0.11, "RPBE": 0.32}, "vacancy's_formation_energy_with_no_guest_eV": {"r²SCAN": 1.43, "PBEsol": 1.51, "RPBE": 1.29}, "log10_of_the_hop's_rate_per_s": {"100 °C": {"r²SCAN": 9.7, "PBEsol": 9.6, "RPBE": 10.0, "spread": 0.4}, "400 °C": {"r²SCAN": 11.4, "PBEsol": 11.3, "RPBE": 11.5, "spread": 0.2}}, "in_r²SCAN": {"with_no_vacancy": {"distance_from_the_site_Å": 0.1, "neighbours": {"Pd": {"count": 11, "shortest_Å": 2.7, "mean_Å": 2.87}, "Si": {"count": 2, "shortest_Å": 2.69, "mean_Å": 2.84}}, "charge_e": 0.12, "volume_Å³": 15.5, "moment_μB": 0.0}, "at_the_start": {"neighbours": {"Pd": {"count": 11, "shortest_Å": 2.74, "mean_Å": 2.94}, "Si": {"count": 1, "shortest_Å": 2.71, "mean_Å": 2.71}}, "charge_e": 0.16, "volume_Å³": 17.0, "moment_μB": 0.0}, "at_the_top": {"neighbours": {"Pd": {"count": 7, "shortest_Å": 2.67, "mean_Å": 2.91}, "Si": {"count": 1, "shortest_Å": 2.93, "mean_Å": 2.93}}, "charge_e": 0.19, "volume_Å³": 18.2, "moment_μB": 0.0, "atoms_near": "Pd -0.70 2.09 -1.51; Pd 0.61 -2.23 1.37; Pd 1.93 0.14 2.02; Si 0.36 1.92 2.18; Pd -1.35 -2.56 -0.57; Pd -1.66 -0.37 -2.45; Si -2.74 1.04 -0.76; Pd -1.36 -0.58 2.73; Pd 1.87 2.51 0.55; Si 0.56 0.60 -3.10; Si 1.15 -3.14 -0.77; Pd 0.40 -2.08 -2.83; Pd 3.00 -1.87 -0.04"}, "moving_most_across_the_top": "the guest", "at_the_end": {"neighbours": {"Pd": {"count": 8, "shortest_Å": 2.75, "mean_Å": 2.95}, "Si": {"count": 2, "shortest_Å": 2.66, "mean_Å": 2.69}}, "charge_e": 0.14, "volume_Å³": 18.2, "moment_μB": 0.0}, "jump_Å": 1.96, "neighbours_left_behind": 7, "other_atoms_that_moved_over_1_Å": [], "band": [[0.0, 0.0], [0.0, 0.01], [0.0, 0.01], [0.1, 0.01], [0.2, 0.05], [0.6, 0.16], [1.0, 0.25], [1.2, 0.23], [1.7, 0.14], [2.0, 0.12]], "moved_with_spin": false, "rise_in_the_cell's_pressure_from_start_to_top_GPa": 0.02, "estimated_change_at_a_relaxed_volume_eV": {"barrier": 0.0}}}, {"hop": 3, "cell": 2, "between_sites_of": "Pd", "barrier_eV": {"r²SCAN": 0.23, "PBEsol": 0.29, "RPBE": 0.19}, "end_over_start_eV": {"r²SCAN": -1.05, "PBEsol": -0.89, "RPBE": -1.05}, "substitution_energy_eV": {"r²SCAN": 0.74, "PBEsol": 0.69, "RPBE": 0.72}, "binding_to_the_vacancy_eV": {"r²SCAN": 0.06, "PBEsol": 0.06, "RPBE": 0.06}, "activation_over_the_host's_own_atom_eV": {"r²SCAN": -0.15, "PBEsol": -0.14, "RPBE": -0.17}, "barrier_of_the_host's_own_atom_eV": {"r²SCAN": 0.32, "PBEsol": 0.37, "RPBE": 0.31}, "vacancy's_formation_energy_with_no_guest_eV": {"r²SCAN": 1.72, "PBEsol": 1.92, "RPBE": 1.55}, "log10_of_the_hop's_rate_per_s": {"100 °C": {"r²SCAN": 9.8, "PBEsol": 8.9, "RPBE": 10.3, "spread": 1.4}, "400 °C": {"r²SCAN": 11.4, "PBEsol": 11.0, "RPBE": 11.7, "spread": 0.7}}, "in_r²SCAN": {"with_no_vacancy": {"distance_from_the_site_Å": 0.1, "neighbours": {"Pd": {"count": 10, "shortest_Å": 2.65, "mean_Å": 2.81}, "Si": {"count": 3, "shortest_Å": 2.57, "mean_Å": 2.71}}, "charge_e": 0.09, "volume_Å³": 14.6, "moment_μB": 0.0}, "at_the_start": {"neighbours": {"Pd": {"count": 9, "shortest_Å": 2.64, "mean_Å": 2.82}, "Si": {"count": 3, "shortest_Å": 2.53, "mean_Å": 2.74}}, "charge_e": 0.09, "volume_Å³": 15.9, "moment_μB": 0.0, "atoms_near": "Si 1.65 -1.72 0.84; Pd 0.37 0.67 -2.52; Si -1.36 1.13 2.03; Pd -0.18 -1.18 2.42; Pd 2.08 -1.21 -1.37; Pd -2.11 -0.40 -1.77; Pd -2.54 -0.70 0.94; Pd 0.57 2.56 1.06; Pd -1.80 2.22 -0.22; Pd 2.50 1.44 -0.78; Pd 2.25 0.37 1.94; Si 0.39 2.67 -1.33; Si -1.66 -2.87 1.19"}, "at_the_top": {"neighbours": {"Pd": {"count": 7, "shortest_Å": 2.63, "mean_Å": 2.83}, "Si": {"count": 2, "shortest_Å": 2.45, "mean_Å": 2.69}}, "charge_e": 0.08, "volume_Å³": 17.2, "moment_μB": 0.0}, "moving_most_across_the_top": "the guest", "at_the_end": {"neighbours": {"Pd": {"count": 12, "shortest_Å": 2.75, "mean_Å": 2.99}, "Si": {"count": 1, "shortest_Å": 2.58, "mean_Å": 2.58}}, "charge_e": 0.1, "volume_Å³": 16.9, "moment_μB": 0.0}, "jump_Å": 2.68, "neighbours_left_behind": 8, "other_atoms_that_moved_over_1_Å": ["Pd 2.3", "Si 1.5", "Pd 1.3", "Pd 1.1"], "band": [[0.0, 0.0], [0.8, 0.21], [1.8, -0.32], [2.5, -0.73], [2.5, -0.87], [2.5, -0.99], [2.6, -1.11], [2.7, -1.21]], "moved_with_spin": false, "rise_in_the_cell's_pressure_from_start_to_top_GPa": 0.14, "estimated_change_at_a_relaxed_volume_eV": {"barrier": 0.0}}, "notes_on_the_results": {"doubts": ["At the end, a host atom lies over 1 Å from its place in the hop of the host's own atom."]}}, {"hop": 4, "cell": 3, "between_sites_of": "Pd", "no_barrier": "The guest hardly rests at its start, as its path rises by under 0.05 eV, on the band or in the single points.", "no_binding": "The pair falls from its start with hardly any barrier, so that is no resting place.", "substitution_energy_eV": {"r²SCAN": 1.0, "PBEsol": 0.92, "RPBE": 0.97}, "barrier_of_the_host's_own_atom_eV": {"r²SCAN": 0.45, "PBEsol": 0.36, "RPBE": 0.44}, "vacancy's_formation_energy_with_no_guest_eV": {"r²SCAN": 1.2, "PBEsol": 1.44, "RPBE": 1.07}, "in_r²SCAN": {"with_no_vacancy": {"distance_from_the_site_Å": 0.1, "neighbours": {"Pd": {"count": 9, "shortest_Å": 2.73, "mean_Å": 2.85}, "Si": {"count": 3, "shortest_Å": 2.52, "mean_Å": 2.57}}, "charge_e": -0.02, "volume_Å³": 15.2, "moment_μB": 0.0}, "at_the_start": {"neighbours": {"Pd": {"count": 9, "shortest_Å": 2.72, "mean_Å": 2.96}, "Si": {"count": 3, "shortest_Å": 2.59, "mean_Å": 2.6}}, "charge_e": 0.05, "volume_Å³": 17.0, "moment_μB": 0.0, "atoms_near": "Si -0.45 1.50 -2.07; Si 1.97 -0.97 1.40; Si -2.04 0.18 1.61; Pd -0.01 -0.74 2.62; Pd -2.18 -0.76 -1.58; Pd 2.43 0.99 -1.03; Pd 0.55 -0.56 -2.73; Pd -2.27 1.90 -0.36; Pd 2.02 1.56 1.62; Pd 0.31 3.02 -0.40; Pd 2.42 -1.87 -0.85; Pd -0.76 2.36 2.08; Pd -2.17 -2.26 1.59"}}}], "run_times": ["r²SCAN relaxations and elastic bands in our DFT code, for a hop into a vacancy, 4 runs (99 atoms): 26 to 36 s each on one H200.", "searches for lower electronic states, and single points in r²SCAN, PBEsol and RPBE, in our DFT code, 4 runs (99 atoms): 2,471 to 2,570 s each on 16 vCPUs (AMD EPYC, Intel Xeon).", "a search for paths on the learned potential PET-MAD-S 1.6, 4 runs (99 atoms): 191 to 775 s each on 4 vCPUs (AMD EPYC).", "r²SCAN relaxations and elastic bands in our DFT code, for a hop into a vacancy, 4 runs (99 atoms): 29 to 40 s each on one H100.", "searches for lower electronic states, and single points in r²SCAN, PBEsol and RPBE, in our DFT code, 9 runs (99 to 100 atoms): 31 to 105 s each on one H100.", "r²SCAN relaxations in our DFT code, of a guest on the host's site, 4 runs (100 atoms): 115 to 270 s each on 8 vCPUs (AMD EPYC, Intel Xeon).", "r²SCAN relaxation of an element's crystal in our DFT code, 2 runs (1 atoms): 8 to 9 s each on 8 vCPUs (AMD EPYC).", "PBEsol relaxation of an element's crystal in our DFT code, 2 runs (1 atoms): 6 to 9 s each on 8 vCPUs (AMD EPYC).", "RPBE relaxation of an element's crystal in our DFT code, 2 runs (1 atoms): 7 to 8 s each on 8 vCPUs (AMD EPYC).", "searches for lower electronic states, and single points in r²SCAN, PBEsol and RPBE, in our DFT code, 2 runs (100 atoms): 31 to 34 s each on one H200."]}